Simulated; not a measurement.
{"formula": "Y5SbAs4", "space_group": "I4/m", "property": "Mössbauer parameters", "of": {"nucleus": "121Sb"}, "method": {"name": "r²SCAN+rVV10", "program": "dft", "known_error": "In our tests its isomer shifts missed 16 measured ones by 0.5 mm/s on average, and its quadrupole couplings missed 83 measured ones of various elements, three of them Sb's, by 10% in the median."}, "notes": ["The parameters are for atoms at rest. Velocities are for the γ ray of 37.13 keV. The coupling is eQVzz, for the ground level's tabulated quadrupole moment Q of −543 mb (Stone, IAEA, INDC(NDS)-0833, 2021).", "The isomer shift is against InSb, from the density at the nucleus by a straight line that is fitted to the measured shifts of 16 sites. In our tests that line put InSb itself at +0.47 mm/s, and not at zero. How well it ranks similar crystals hasn't been tested.", "Spin–orbit coupling is left out, which can move the gradients at and beside Sb. In our tests it moved some heavy elements' by next to nothing, and Bi's in Bi₂Se₃ by over half."], "structure": {"cell": {"a": 9.296, "c": 5.895}, "sites": [["Y", "2a", 0, 0, 0], ["Y", "8h", 0.1905, 0.3964, 0], ["Sb", "2b", 0, 0, 0.5], ["As", "8h", 0.1025, 0.6999, 0]], "relaxed_in": "r²SCAN+rVV10", "starting_structure": "a calculated one from the Alexandria database"}, "values": {"sites": {"Sb": {"isomer_shift_mm_per_s": 1.42, "quadrupole_coupling_mm_per_s": 1.25, "Vzz_1e21_V_per_m2": -2.85, "asymmetry": 0, "Vzz_axis": "along c (towards a neighbouring Y)"}}}, "ground_state": {"method": "r²SCAN+rVV10", "program": "dft", "energy_above_hull_meV_per_atom": 26, "magnetic_order": "none"}, "notes_on_the_results": {"notes": ["By Löwdin's projections, Sb's valence shell holds 1.49 s and 3.98 p electrons, of which the p orbital along the axis of Vzz holds 1.33 electrons, and the two across it 1.33 each on average. These counts move charge from anions to cations, so they compare only between sites with like neighbours, and to about 0.03 electron. In our tests an imbalance of under 0.2 electron followed the gradient poorly. In a few test crystals an s electron was worth about −19 mm/s of shift, and a p electron +1."]}, "run_times": {"this_property": ["r²SCAN+rVV10 single point with electric field gradients, 2 runs (10 atoms): 17 s (2,048 k-points) and 18 s (768 k-points) on 16 vCPUs (AMD EPYC).", "r²SCAN+rVV10 single point (10 atoms, 360 k-points): 13 s on 16 vCPUs (AMD EPYC).", "Together these used 13 vCPU-minutes."]}}